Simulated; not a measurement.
{"formula": "SnSb4Se7", "space_group": "P2_1/m", "property": "electric field gradients and quadrupole couplings", "method": {"name": "r²SCAN+rVV10", "program": "dft", "known_error": "In our tests on 74 crystals, 83 quadrupole couplings of various elements lay typically 10% from the measured ones, and within 25% four times in five, though small ones can be far off."}, "notes": ["The gradients are for atoms at rest. Vzz is the tensor's principal value of largest size. A coupling is the size of eQVzz/h, for the isotope's tabulated quadrupole moment Q (Stone, IAEA, INDC(NDS)-0833, 2021). A site's number counts its element's sites in the structure's order.", "Spin–orbit coupling is left out, which can move the gradients at and beside Sn and Sb. In our tests it moved some heavy elements' by next to nothing, and Bi's in Bi₂Se₃ by over half."], "caution": "The crystal's structure or ground state is in some doubt; see the notes after the results.", "values": {"sites": {"Sn": {"Vzz_1e21_V_per_m2": -8.6, "asymmetry": 0.1}, "Sb1": {"Vzz_1e21_V_per_m2": -18.1, "asymmetry": 0.03, "Vzz_axis": "at 14° to its shortest bond (to Se)", "isotope": "121Sb", "quadrupole_coupling_size_MHz": 238, "highest_NQR_line_MHz": 71.3}, "Sb2": {"Vzz_1e21_V_per_m2": -20.3, "asymmetry": 0.04, "Vzz_axis": "at 39° to its shortest bond (to Se)", "isotope": "121Sb", "quadrupole_coupling_size_MHz": 267, "highest_NQR_line_MHz": 80.1}, "Sb3": {"Vzz_1e21_V_per_m2": -14.2, "asymmetry": 0.4, "Vzz_axis": "at 43° to its shortest bond (to Se)", "isotope": "121Sb", "quadrupole_coupling_size_MHz": 186, "highest_NQR_line_MHz": 54.1}, "Sb4": {"Vzz_1e21_V_per_m2": -14.3, "asymmetry": 0.19, "Vzz_axis": "at 12° to its shortest bond (to Se)", "isotope": "121Sb", "quadrupole_coupling_size_MHz": 188, "highest_NQR_line_MHz": 56.0}, "Se1": {"Vzz_1e21_V_per_m2": -30.6, "asymmetry": 0.29}, "Se2": {"Vzz_1e21_V_per_m2": 14.2, "asymmetry": 0.66}, "Se3": {"Vzz_1e21_V_per_m2": -9.84, "asymmetry": 0.42}, "Se4": {"Vzz_1e21_V_per_m2": 17.9, "asymmetry": 0.68}, "Se5": {"Vzz_1e21_V_per_m2": -34.1, "asymmetry": 0.33}, "Se6": {"Vzz_1e21_V_per_m2": 20.7, "asymmetry": 0.06}, "Se7": {"Vzz_1e21_V_per_m2": 9.7, "asymmetry": 0.72}}}, "structure": {"cell": {"a": 11.651, "b": 4.019, "c": 14.764, "beta": 104.55}, "sites": [["Sn", "2e", 0.1232, 0.25, 0.2809], ["Sb", "2e", 0.4238, 0.25, 0.8779], ["Sb", "2e", 0.5526, 0.25, 0.617], ["Sb", "2e", 0.8341, 0.25, 0.0248], ["Sb", "2e", 0.8455, 0.25, 0.4612], ["Se", "2e", 0.0241, 0.25, 0.8939], ["Se", "2e", 0.0171, 0.25, 0.6143], ["Se", "2e", 0.2689, 0.25, 0.4605], ["Se", "2e", 0.3869, 0.25, 0.0442], ["Se", "2e", 0.5568, 0.25, 0.3204], ["Se", "2e", 0.7278, 0.25, 0.7643], ["Se", "2e", 0.7485, 0.25, 0.1761]], "relaxed_in": "r²SCAN+rVV10", "starting_structure": "a guess, made by putting other elements into another crystal's structure, and relaxing or resizing it with learned potentials"}, "ground_state": {"method": "r²SCAN+rVV10", "program": "dft", "energy_above_hull_meV_per_atom": 8, "magnetic_order": "none"}, "notes_on_the_results": {"notes": ["By Löwdin's projections, Sb1's p orbital along the axis of Vzz holds 0.91 electrons, and the two across it 0.80 each on average; Sb2's p orbital along the axis of Vzz holds 0.98 electrons, and the two across it 0.80 each on average; Sb4's p orbital along the axis of Vzz holds 0.87 electrons, and the two across it 0.80 each on average. These counts move charge from anions to cations, so they compare only between sites with like neighbours, and to about 0.03 electron. In our tests an imbalance of under 0.2 electron followed the gradient poorly.", "The remaining notes are on the crystal's structure and ground state.", "In r²SCAN+rVV10, a gap as narrow as this crystal's is often half the real one, or less."]}, "run_times": {"this_property": ["r²SCAN+rVV10 single point with electric field gradients (24 atoms, 60 k-points): 27 s on 16 vCPUs (Intel Xeon).", "r²SCAN+rVV10 single point (24 atoms, 60 k-points): 33 s on 16 vCPUs (AMD EPYC).", "Together these used 16 vCPU-minutes."]}}